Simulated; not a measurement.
{"series": "Core levels of the products of the adsorption of the hydrides of Si, P, S and Cl on bare monoclinic ZrO₂(-111)", "what_changes": "the element", "about": "These values are gathered from the members' own records, and the series may have further members that aren't given here. A pair of members is compared in the methods that have both. The methods disagree on it if two put it in opposite orders, each by more than any stated margin, and it's otherwise too close to tell if one is within that margin. Signs are counted likewise. A percentage is null where the mean size is within the margin. Agreement between methods doesn't show that they're right.", "quantities": [{"quantity": "shift of the named atom's line from the free molecule's, in eV", "methods_and_checks": ["Plane-wave PAW DFT in VASP 6.6.1, as the difference of total energies with and without a core hole, corrected on a surface for the hole's periodic images. Each functional takes the same structure, which r²SCAN+rVV10 in our DFT code relaxed, mostly from a learned potential's proposal. Each element's binding energies are tied to one measured line, so the functionals' agreement on their size shows little, and it's their changes between members that test them. The runs have a frozen core, and on our test molecules r²SCAN's 2p shifts of Al, Si, P and S were on average 6 to 7% larger than all-electron PySCF's, by up to 0.6 eV, and some metals' were off by as large a share or more. A small shift whose initial- and final-state parts nearly cancel can be off by a larger one. A member with unlike atoms of an element gives the sort that its note names. Unless the quantity names an element, that atom can be of another element from one member to the next, as the one that binds comes first. Outside metals each face has its own zero, its vacuum level, so a change of binding energy between faces includes that of their potentials, and spectra wouldn't show it as it stands. Members can differ in their site and coverage, and their own records have the known errors."], "members": [{"member": "SiH4", "note": "2p3/2 of Si in SiH3, bonded to 3 H, and to O of the surface; counted from free SiH4's Si bonded to 4 H; its sort is unchecked against measurements", "r²SCAN": -1.39, "HSE06": -1.34, "PBEsol": -1.46}, {"member": "H2S", "note": "2p3/2 of S in SH, bonded to H, and to Zr of the surface; counted from free H2S's S bonded to 2 H; its sort is unchecked against measurements", "r²SCAN": -3.59, "HSE06": -3.57, "PBEsol": -3.49}, {"member": "HCl", "note": "2p3/2 of Cl, bonded to Zr of the surface; counted from free HCl's Cl bonded to H; its sort is unchecked against measurements", "r²SCAN": -4.15, "HSE06": -4.13, "PBEsol": -4.08}], "agreement": {"margin": 0.1, "all methods": {"on_each_member's_sign": {"agree": 3, "disagree": 0}, "on_each_pair's_order": {"agree": 3, "disagree": 0}}, "HSE06 against r²SCAN": {"on_each_member's_sign": {"agree": 3, "disagree": 0}, "on_each_pair's_order": {"agree": 3, "disagree": 0}, "mean_difference": 0.03, "mean_absolute_difference_as_percent_of_the_mean_size": 1.0, "mean_absolute_difference_in_changes_between_members_as_percent_of_their_mean_size": 1.1}, "PBEsol against r²SCAN": {"on_each_member's_sign": {"agree": 3, "disagree": 0}, "on_each_pair's_order": {"agree": 3, "disagree": 0}, "mean_difference": 0.0333, "mean_absolute_difference_as_percent_of_the_mean_size": 2.6, "mean_absolute_difference_in_changes_between_members_as_percent_of_their_mean_size": 6.2}}}, {"quantity": "shift from the substrate's own line, of a surface atom that the species has changed, in eV", "methods_and_checks": ["Plane-wave PAW DFT in VASP 6.6.1, as the difference of total energies with and without a core hole, corrected on a surface for the hole's periodic images. Each functional takes the same structure, which r²SCAN+rVV10 in our DFT code relaxed, mostly from a learned potential's proposal. Each element's binding energies are tied to one measured line, so the functionals' agreement on their size shows little, and it's their changes between members that test them. The runs have a frozen core, and on our test molecules r²SCAN's 2p shifts of Al, Si, P and S were on average 6 to 7% larger than all-electron PySCF's, by up to 0.6 eV, and some metals' were off by as large a share or more. A small shift whose initial- and final-state parts nearly cancel can be off by a larger one. A member with unlike atoms of an element gives the sort that its note names. Unless the quantity names an element, that atom can be of another element from one member to the next, as the one that binds comes first. Outside metals each face has its own zero, its vacuum level, so a change of binding energy between faces includes that of their potentials, and spectra wouldn't show it as it stands. Members can differ in their site and coverage, and their own records have the known errors."], "members": [{"member": "SiH4", "note": "1s of surface O bonded to 2 Zr, and to Si of the species; its sort is unchecked against measurements", "r²SCAN": 0.52, "HSE06": 0.47, "PBEsol": 0.45}, {"member": "H2S", "note": "3d5/2 of surface Zr bonded to 6 O, and to S of the species; its sort is unchecked against measurements", "r²SCAN": -0.18, "HSE06": -0.19, "PBEsol": -0.17}, {"member": "HCl", "note": "3d5/2 of surface Zr bonded to 6 O, and to Cl of the species; its sort is unchecked against measurements", "r²SCAN": 0.07, "HSE06": 0.06, "PBEsol": 0.06}], "agreement": {"margin": 0.1, "all methods": {"on_each_member's_sign": {"agree": 2, "disagree": 0, "too_close_to_tell": 1}, "on_each_pair's_order": {"agree": 3, "disagree": 0}}, "HSE06 against r²SCAN": {"on_each_member's_sign": {"agree": 2, "disagree": 0, "too_close_to_tell": 1}, "on_each_pair's_order": {"agree": 3, "disagree": 0}, "mean_difference": -0.0233, "mean_absolute_difference_as_percent_of_the_mean_size": 9.1, "mean_absolute_difference_in_changes_between_members_as_percent_of_their_mean_size": 5.7}, "PBEsol against r²SCAN": {"on_each_member's_sign": {"agree": 2, "disagree": 0, "too_close_to_tell": 1}, "on_each_pair's_order": {"agree": 3, "disagree": 0}, "mean_difference": -0.0233, "mean_absolute_difference_as_percent_of_the_mean_size": 11.7, "mean_absolute_difference_in_changes_between_members_as_percent_of_their_mean_size": 11.4}}}]}